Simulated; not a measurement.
{"formula": "Cu3Mg2SbO6", "space_group": "R-3c", "property": "phonon spectrum", "method": {"name": "harmonic phonons by finite displacements in r²SCAN", "program": "The DFT code for the forces and phonopy 4.13 for the interpolation, with our own scripts for the force constants and sums", "known_error": "In our tests of r²SCAN on insulators without moments, the highest optical frequency at Γ, without any longitudinal shift, was typically 1.3% from the measured one (91 crystals) and the entropy at 298 K 1.2% (62), with nine in ten within about 6 and 4%, but one soft polar mode was 30% too low."}, "notes": ["The force constants are from frozen waves at 4 distinct wavevectors, on a superlattice that is at least 10 Å across.", "The LO–TO splitting is from Born charges and ε∞ found by perturbation theory with r²SCAN.", "The optical frequencies at Γ are without the shift of the longitudinal modes.", "The sums over the modes are given whether or not the crystal survives to each temperature, and leave out anharmonicity and thermal expansion.", "An instability between the calculated wavevectors could be missed, as could a weak one to a uniform strain.", "The Debye temperature is that of a Debye spectrum with the same mean frequency, and can lie far from the usual one, which rests on the sound waves.", "The dispersion's lines are in the reciprocal axes of the conventional cell, and run from Γ up to the wave that doubles the primitive cell. A point with * is interpolated, which is least sure for the lowest branches, and can make a real mode imaginary. At ζ = 0 the longitudinal modes have their shift for that direction.", "Wavevectors q are in the reciprocal axes of the conventional cell.", "The values leave out spin–orbit coupling.", "The remaining notes are on the crystal's structure and ground state.", "r²SCAN puts Cu's and Ag's filled d levels too high, so such a compound's gap is typically 0.8 to 1.5 eV too narrow, and can close."], "structure": {"cell": {"a": 5.351, "c": 34.383}, "sites": [["Cu", "18e", 0.3482, 0, 0.25], ["Mg", "12c", 0, 0, 0.1671], ["Sb", "6b", 0, 0, 0], ["O", "36f", 0.0012, 0.3203, 0.5299]], "relaxed_in": "r²SCAN", "starting_structure": "a calculated one from the Open Quantum Materials Database"}, "values": {"has_imaginary_modes": false, "highest_frequency_cm-1": 774, "optical_frequencies_at_gamma_cm-1": [54, 54, 75, 82, 82, 87, 87, 89, 89, 91, 106, 106, 140, 140, 177, 192, 208, 208, 208, 208, 209, 215, 244, 273, 337, 337, 341, 341, 347, 350, 350, 356, 367, 368, 368, 393, 393, 397, 397, 405, 405, 405, 405, 414, 419, 448, 448, 484, 484, 503, 503, 504, 516, 516, 518, 542, 557, 614, 614, 651, 651, 651, 668, 668, 695, 695, 714, 743, 754], "highest_longitudinal_frequency_at_gamma_cm-1": 774, "frequencies_at_zone_boundary_cm-1": {"q = (0, 0, 3/2)": [33, 33, 33, 33, 74, 74, 88, 88, 88, 88, 91, 91, 125, 125, 125, 125, 129, 129, 191, 191, 208, 208, 208, 208, 213, 213, 338, 338, 338, 338, 344, 344, 352, 352, 360, 360, 360, 360, 395, 395, 395, 395, 404, 404, 404, 404, 417, 417, 465, 465, 465, 465, 511, 511, 512, 512, 512, 512, 552, 552, 628, 628, 628, 628, 686, 686, 686, 686, 725, 725, 768, 768], "q = (0, 1/2, 1)": [68, 76, 77, 83, 86, 86, 87, 96, 97, 97, 102, 102, 118, 148, 149, 150, 158, 180, 188, 194, 200, 207, 216, 240, 243, 245, 266, 269, 274, 292, 296, 302, 337, 341, 345, 348, 364, 370, 383, 384, 396, 413, 414, 423, 435, 439, 441, 443, 452, 459, 473, 477, 518, 527, 540, 541, 542, 543, 567, 568, 622, 623, 624, 644, 647, 655, 671, 686, 695, 701, 716, 728], "q = (1/2, 0, 1/2)": [71, 71, 81, 81, 88, 88, 89, 89, 98, 98, 102, 102, 113, 113, 152, 152, 178, 178, 189, 189, 216, 216, 233, 233, 241, 241, 255, 255, 291, 291, 295, 295, 341, 341, 346, 346, 368, 368, 381, 381, 408, 408, 413, 413, 438, 438, 440, 440, 455, 455, 480, 480, 524, 524, 534, 534, 544, 544, 572, 572, 618, 618, 636, 636, 652, 652, 682, 682, 689, 689, 726, 726]}, "dispersion_cm-1": {"(ζ, 0, 0)": {"ζ = 0": [0, 0, 0, 54, 54, 75, 82, 83, 87, 87, 89, 89, 91, 106, 106, 140, 140, 177, 192, 208, 208, 208, 209, 209, 215, 244, 273, 337, 337, 341, 341, 347, 350, 350, 356, 367, 368, 368, 393, 393, 397, 398, 405, 405, 405, 413, 419, 422, 448, 467, 484, 503, 503, 504, 516, 516, 518, 542, 557, 558, 614, 614, 651, 651, 651, 668, 669, 695, 700, 714, 743, 754], "ζ = 3/4*": [66, 69, 72, 74, 79, 81, 85, 90, 94, 94, 96, 98, 108, 125, 138, 141, 153, 158, 182, 183, 202, 216, 217, 220, 230, 242, 281, 285, 289, 294, 312, 339, 348, 349, 363, 367, 372, 377, 379, 380, 403, 410, 412, 420, 423, 424, 433, 435, 458, 469, 476, 488, 499, 512, 519, 531, 535, 538, 556, 561, 616, 627, 631, 643, 670, 674, 684, 688, 688, 697, 723, 737], "ζ = 3/2": [68, 76, 77, 83, 86, 86, 87, 96, 97, 97, 102, 102, 118, 148, 149, 150, 158, 180, 188, 194, 200, 207, 216, 240, 243, 245, 266, 269, 274, 292, 296, 302, 337, 341, 345, 348, 364, 370, 383, 384, 396, 413, 414, 423, 435, 439, 441, 443, 452, 459, 473, 477, 518, 527, 540, 541, 542, 543, 567, 568, 622, 623, 624, 644, 647, 655, 671, 686, 695, 701, 716, 728]}, "(ζ, ζ, 0)": {"ζ = 0": [0, 0, 0, 54, 54, 75, 82, 83, 87, 87, 89, 89, 91, 106, 106, 140, 140, 177, 192, 208, 208, 208, 209, 209, 215, 244, 273, 337, 337, 341, 341, 347, 350, 350, 356, 367, 368, 368, 393, 393, 397, 398, 405, 405, 405, 413, 419, 422, 448, 467, 484, 503, 503, 504, 516, 516, 518, 542, 557, 558, 614, 614, 651, 651, 651, 668, 669, 695, 700, 714, 743, 754], "ζ = 1/3*": [73, 74, 79, 81, 84, 89, 93, 95, 95, 100, 101, 104, 119, 128, 156, 163, 163, 165, 171, 186, 198, 221, 230, 232, 235, 254, 260, 274, 279, 284, 320, 321, 328, 330, 332, 333, 389, 391, 391, 394, 399, 399, 409, 410, 416, 419, 432, 434, 464, 465, 471, 472, 523, 524, 543, 543, 558, 560, 561, 563, 616, 617, 635, 639, 647, 652, 677, 684, 691, 696, 723, 724], "ζ = 1/2": [68, 76, 77, 83, 86, 86, 87, 96, 97, 97, 102, 102, 118, 148, 149, 150, 158, 180, 188, 194, 200, 207, 216, 240, 243, 245, 266, 269, 274, 292, 296, 302, 337, 341, 345, 348, 364, 370, 383, 384, 396, 413, 414, 423, 435, 439, 441, 443, 452, 459, 473, 477, 518, 527, 540, 541, 542, 543, 567, 568, 622, 623, 624, 644, 647, 655, 671, 686, 695, 701, 716, 728]}, "(0, 0, ζ)": {"ζ = 0": [0, 0, 0, 54, 54, 75, 82, 83, 87, 87, 89, 89, 91, 106, 106, 140, 140, 177, 192, 208, 208, 208, 208, 209, 215, 244, 273, 337, 337, 341, 341, 347, 350, 350, 356, 368, 368, 377, 393, 393, 397, 397, 405, 405, 405, 405, 414, 419, 448, 448, 484, 484, 503, 503, 504, 516, 516, 521, 542, 557, 614, 614, 651, 651, 668, 668, 695, 695, 714, 743, 754, 774], "ζ = 3/4*": [16, 16, 47, 47, 65, 74, 79, 86, 87, 87, 89, 89, 93, 112, 112, 136, 136, 171, 191, 205, 207, 207, 208, 208, 213, 214, 308, 337, 337, 340, 340, 348, 353, 353, 354, 366, 366, 369, 394, 394, 397, 397, 402, 402, 406, 406, 415, 419, 453, 453, 477, 477, 506, 507, 507, 515, 515, 517, 546, 556, 618, 618, 642, 642, 676, 676, 692, 692, 717, 735, 760, 773], "ζ = 3/2": [33, 33, 33, 33, 74, 74, 88, 88, 88, 88, 91, 91, 125, 125, 125, 125, 129, 129, 191, 191, 208, 208, 208, 208, 213, 213, 338, 338, 338, 338, 344, 344, 352, 352, 360, 360, 360, 360, 395, 395, 395, 395, 404, 404, 404, 404, 417, 417, 465, 465, 465, 465, 511, 511, 512, 512, 512, 512, 552, 552, 628, 628, 628, 628, 686, 686, 686, 686, 725, 725, 768, 768]}}, "density_of_states": {"bin_width_cm-1": 40, "percent_of_modes": [0, 5, 13, 5, 5, 6, 5, 4, 6, 7, 11, 5, 3, 7, 2, 4, 5, 5, 2, 0]}, "mean_frequency_cm-1": 359, "mean_frequency_by_element_cm-1": {"Cu": 162, "Mg": 331, "Sb": 241, "O": 487}, "debye_temperature_of_the_mean_frequency_K": 689, "widest_gap_cm-1": 39, "branch_groups": [{"branches": 60, "range_cm-1": [0, 572], "kinetic_energy_percent": {"O": 42, "Cu": 29, "Mg": 20}}, {"branches": 12, "range_cm-1": [611, 774], "kinetic_energy_percent": {"O": 91}}], "zero_point_energy_meV_per_atom": 66.8, "vibrational_free_energy_meV_per_atom": {"50 K": 67, "100 K": 65, "200 K": 55, "298 K": 38, "600 K": -50, "1000 K": -222}, "vibrational_entropy_J_per_K_mol_atoms": {"50 K": 1.7, "100 K": 5.5, "200 K": 13.3, "298 K": 20.1, "600 K": 35.0, "1000 K": 47.1}, "isochoric_heat_capacity_J_per_K_mol_atoms": {"50 K": 3.5, "100 K": 7.9, "200 K": 14.9, "298 K": 18.9, "600 K": 23.1, "1000 K": 24.2}, "isochoric_specific_heat_at_298_K_J_per_g_K": 0.497, "mean_on_site_force_constant_N_per_m": {"Cu": 171, "Mg": 173, "Sb": 587, "O": 247}, "rms_displacement_along_one_axis_at_298_K_Å": {"Cu": 0.106, "Mg": 0.076, "Sb": 0.058, "O": 0.074}, "rms_displacement_along_one_axis_at_0_K_Å": {"Cu": 0.049, "Mg": 0.05, "Sb": 0.029, "O": 0.051}, "rms_displacement_by_axis_at_298_K_Å": {"Cu": {"c": 0.062, "perpendicular to c": 0.122}, "Mg": {"c": 0.088, "perpendicular to c": 0.069}, "Sb": {"c": 0.058, "perpendicular to c": 0.057}, "O": {"c": 0.067, "perpendicular to c": 0.077}}}, "ground_state": {"method": "r²SCAN", "program": "dft", "energy_above_hull_meV_per_atom": 0, "magnetic_order": "none"}, "notes_on_the_results": {"notes": ["The zone's boundary is listed only where a wave doubles the cell. The softest mode there has 32% of its kinetic energy on Sb, 31% on Cu, 25% on O and 13% on Mg, and moves the atoms mostly perpendicular to c."]}, "run_times": {"this_property": ["r²SCAN single point (24 atoms, 128 k-points): 19 s on 4 vCPUs (AMD EPYC).", "r²SCAN single point, 58 runs: from 27 s (24 atoms, 128 k-points) to 82 s (48 atoms, 64 k-points) on 16 vCPUs (AMD EPYC), summing to 56 min.", "r²SCAN DFPT permittivity and Born charges with their ground state (24 atoms, 100 k-points, further k-points of its own for the field's response): 75 s on 16 vCPUs (AMD EPYC).", "phonopy, phonon spectrum and thermal properties from given force constants (24 atoms): 16 s on 4 vCPUs (Intel Xeon).", "phonopy, phonon density of states from given force constants (24 atoms): 6 s on 4 vCPUs (Intel Xeon).", "phonopy, phonon dispersion from given force constants (24 atoms): 2 s on 4 vCPUs (Intel Xeon).", "Together these used 15 vCPU-hours."]}}